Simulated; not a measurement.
{"material": "amorphous SiO₂/largely crystalline HfO₂ with an oxide layer of 75% Be and 25% Ce", "family": "dipole layers between amorphous silica and largely crystalline hafnia", "design": {"dopant": "Be", "codopant": "Ce", "share": 25}, "added_cations_1e14_per_cm2": {"Be": 5.44, "Ce": 1.81}, "method": "Learned potentials made this structure. NEP89 quenched the two films, and PET-MAD relaxed them, and then, with every mass set to 25 u, melted the middle of the stack at 5000 K, held it at 3200 K for 4.5 ps, cooled it to 1400 K in 9 ps and then to 100 K, and relaxed it. r²SCAN at 500 eV (PAW, Γ point, dipole correction) then relaxed it for up to 12 steps, towards 0.12 eV/Å. Atoms tagged 0 stayed where the potentials put them, and those tagged 2 moved as one body. The undoped stacks' and crystalline oxides' values were calculated beforehand in the DFT code, with the same PAW files. A threshold shift is the vacuum step of a blank, which is the same stack with a layer of HfO₂, less this stack's.", "check_against_measurements": "This method missed its check: for six elements, differences between mean shifts were 0.32 V off, where 0.25 was allowed and predicting no change gives 0.44. That supports a large change's direction, and not its size. The other quantities are unchecked. No measured shift was compared for Be. No measured shift was compared for Ce.", "limits": "There is no silicon channel, gate metal or fixed charge, and the layer was put at the interface by hand. The potentials have no explicit long-range electrostatics. PET-MAD's energies favour large dipoles more than r²SCAN's do, so it probably exaggerates differences between layers. The slab's free faces can set its gap. The melt's height is fixed by an assumed volume for each oxide, which the added thickness mostly repeats.", "note": "This is one small glass. Its step scatters from glass to glass by 0.6 to 1.2 V, depending on the layer, so only the mean of many is a prediction. A state's shares are as the DFT code divides it among the atoms, and another division would give other shares.", "zero_of_the_shifts": "The blank only adds HfO₂ to HfO₂, which should shift nothing, yet its vacuum step lies 0.26 ± 0.05 V from that of the stack with no layer, for an unknown cause. So the zero of these shifts is unsure by about that much, and those from the blank were mostly more negative than the measured ones. This layer's mean shift is negative from the blank and positive from the stack with no layer, so the calculation doesn't show which way it moves a threshold.", "threshold_shift_of_all_cells_V": {"mean": -0.1, "standard_error": 0.067, "cells": 124, "mean_from_the_stack_with_no_layer": 0.153}, "r2SCAN": {"vacuum_step_hafnia_less_silica_eV": -1.652, "slab_gap_eV": 1.662, "highest_filled_state_shares": {"Si": 0.0, "O": 0.93, "Hf": 0.06, "Be": 0.0, "Ce": 0.0}, "lowest_empty_state_shares": {"Si": 0.0, "O": 0.03, "Hf": 0.0, "Be": 0.0, "Ce": 0.96}, "threshold_shift_V": 0.172, "largest_force_left_eV_per_angstrom": 0.063, "dopants": {"Be": {"effective_coordination_number": 3.1, "oxygen_bond_angstrom": 1.573, "share_of_its_oxygens_on_Si": 0.47, "share_of_its_oxygens_on_Hf": 0.47}, "Ce": {"effective_coordination_number": 4.44, "oxygen_bond_angstrom": 2.206, "share_of_its_oxygens_on_Si": 0.5, "share_of_its_oxygens_on_Hf": 0.5}}, "Si_O_Si_bridges": 38, "oxygens_on_one_Si": 20, "O_O_bonds": 0}, "structure_from_the_learned_potentials": {"cell_angstrom": [10.5, 10.5, 28.0], "elements": "Si O Si O O O O O O Si O O Si O O O Si O O O Si O O O Si O O O O O Si O Si Si Si Si Si Si O O O O O Si Si O O O Si O O Si O Si Si O O Si O Si O O O O Si O O O O O Si O O Hf O O O O O O O O Hf Hf O Hf O O Hf O O O O O O O O O Hf Hf Hf Hf Hf Hf Hf O Hf O O O O O Hf Hf Hf Hf O O O Hf O O O Hf O O O Hf O O O O O Hf Hf O O O O Hf O Hf O O Be Be Be Be Be O O Be O O O O O Ce O O O Ce", "tags": "001010011000010001111111000001010000111000110110110101100110010001101110211221221112112121212112221212111221111211212211222211222212122112121221111111111111111111", "positions_angstrom": [[4.132, 8.754, 5.86], [2.688, 8.373, 5.158], [0.469, 8.037, 14.176], [7.721, 10.191, 6.221], [8.024, 9.079, 12.06], [3.812, 10.216, 6.468], [1.936, 1.716, 5.978], [4.217, 2.385, 10.234], [3.184, 7.869, 11.911], [5.612, 3.394, 6.572], [0.353, 2.418, 8.068], [10.269, 0.332, 6.574], [8.254, 7.881, 8.395], [9.259, 3.012, 10.241], [8.756, 3.938, 7.83], [3.432, 5.638, 8.278], [9.342, 2.672, 8.661], [1.705, 1.858, 10.505], [9.012, 6.594, 12.223], [4.643, 7.914, 14.512], [3.876, 8.856, 10.769], [5.392, 4.748, 10.496], [6.745, 2.516, 10.328], [1.658, 6.494, 10.251], [0.407, 1.832, 6.53], [3.043, 1.366, 8.247], [9.001, 9.326, 8.378], [4.945, 4.82, 6.148], [0.233, 7.231, 5.479], [0.821, 7.723, 12.644], [9.237, 6.753, 5.918], [3.692, 7.916, 9.455], [8.638, 3.799, 6.203], [2.546, 6.866, 8.903], [3.883, 5.871, 6.723], [1.753, 7.31, 6.005], [1.938, 6.813, 11.858], [7.976, 2.937, 11.259], [3.229, 10.276, 10.321], [9.83, 2.774, 5.702], [2.514, 5.866, 5.828], [5.71, 3.415, 8.176], [0.866, 2.918, 12.771], [1.67, 5.066, 17.964], [7.04, 8.724, 6.002], [7.538, 4.365, 12.004], [1.742, 8.053, 15.184], [8.46, 1.379, 8.183], [5.457, 3.283, 9.761], [0.204, 0.404, 12.086], [4.424, 7.41, 6.748], [7.968, 7.54, 11.49], [5.634, 8.903, 5.198], [6.112, 5.244, 11.863], [1.373, 1.502, 12.059], [9.16, 6.843, 7.541], [8.917, 5.226, 5.49], [3.065, 1.309, 9.845], [8.058, 7.41, 9.888], [3.354, 1.25, 6.679], [6.888, 8.104, 7.523], [2.928, 3.257, 14.314], [7.098, 3.296, 5.906], [4.581, 2.198, 6.167], [8.854, 0.055, 7.333], [2.688, 1.04, 12.822], [7.651, 10.264, 14.587], [1.863, 7.658, 7.625], [6.494, 6.839, 11.848], [5.269, 9.266, 11.472], [5.084, 1.327, 16.049], [8.114, 7.74, 5.255], [9.172, 1.552, 22.788], [8.502, 1.493, 16.181], [0.619, 4.003, 18.526], [6.363, 1.55, 22.838], [9.172, 5.054, 22.786], [7.937, 8.566, 19.218], [1.433, 3.301, 21.026], [3.928, 8.551, 22.789], [5.192, 1.283, 19.119], [0.836, 6.496, 18.088], [1.574, 8.364, 17.257], [10.467, 10.299, 22.415], [9.632, 1.641, 14.557], [7.101, 5.026, 17.22], [3.923, 1.557, 22.784], [8.276, 6.788, 16.932], [7.8, 1.552, 21.315], [5.09, 10.491, 17.014], [3.964, 6.8, 20.829], [2.487, 1.558, 19.099], [9.178, 8.553, 22.788], [8.511, 3.368, 17.008], [7.4, 7.64, 14.474], [3.92, 5.054, 22.79], [6.362, 5.05, 22.839], [3.958, 3.308, 20.829], [8.63, 5.753, 13.994], [5.217, 6.801, 22.415], [6.823, 10.316, 18.65], [2.551, 5.052, 21.313], [9.417, 3.045, 18.731], [9.241, 7.093, 18.622], [4.375, 7.119, 18.739], [6.683, 3.302, 21.025], [10.47, 6.801, 22.41], [10.311, 1.513, 17.698], [7.996, 10.175, 17.04], [7.92, 1.504, 19.188], [7.154, 4.886, 15.136], [9.209, 3.3, 20.831], [9.024, 0.171, 13.05], [3.72, 10.359, 18.637], [7.8, 5.052, 21.314], [4.305, 3.023, 18.748], [9.212, 10.3, 20.831], [1.113, 5.052, 22.836], [2.249, 4.68, 16.495], [8.576, 8.582, 15.751], [1.112, 1.55, 22.842], [6.369, 8.553, 22.84], [6.686, 10.3, 21.023], [5.212, 3.302, 22.413], [9.946, 6.994, 14.9], [4.658, 4.714, 15.665], [6.688, 6.803, 21.028], [5.22, 10.3, 22.413], [1.436, 10.302, 21.026], [3.962, 10.298, 20.832], [10.096, 8.558, 17.36], [9.212, 6.803, 20.828], [2.993, 5.055, 19.015], [2.555, 8.552, 21.315], [2.549, 1.552, 21.316], [5.853, 6.448, 17.796], [8.38, 5.131, 18.999], [1.439, 6.803, 21.021], [9.833, 4.315, 14.205], [10.463, 3.3, 22.415], [4.589, 0.993, 14.559], [7.804, 8.552, 21.316], [1.119, 8.55, 22.838], [2.656, 8.567, 19.149], [3.368, 3.66, 15.798], [10.225, 2.929, 13.882], [5.759, 4.648, 14.595], [1.266, 1.065, 18.0], [3.412, 1.78, 13.893], [6.563, 1.962, 16.061], [3.972, 2.411, 16.737], [1.985, 3.96, 13.268], [10.066, 9.371, 14.422], [3.306, 7.24, 17.046], [5.892, 3.927, 18.37], [5.242, 8.932, 18.969], [2.037, 10.336, 17.35], [3.454, 6.346, 14.945], [2.193, 5.505, 12.821], [5.261, 4.989, 13.195], [8.182, 1.816, 12.356], [5.953, 9.134, 13.493]]}, "structure_after_r2SCAN": {"cell_angstrom": [10.5, 10.5, 28.0], "elements": "Si O Si O O O O O O Si O O Si O O O Si O O O Si O O O Si O O O O O Si O Si Si Si Si Si Si O O O O O Si Si O O O Si O O Si O Si Si O O Si O Si O O O O Si O O O O O Si O O Hf O O O O O O O O Hf Hf O Hf O O Hf O O O O O O O O O Hf Hf Hf Hf Hf Hf Hf O Hf O O O O O Hf Hf Hf Hf O O O Hf O O O Hf O O O Hf O O O O O Hf Hf O O O O Hf O Hf O O Be Be Be Be Be O O Be O O O O O Ce O O O Ce", "tags": "001010011000010001111111000001010000111000110110110101100110010001101110211221221112112121212112221212111221111211212211222211222212122112121221111111111111111111", "positions_angstrom": [[4.132, 8.754, 5.86], [2.688, 8.373, 5.158], [0.491, 7.858, 14.137], [7.721, 10.191, 6.221], [8.049, 8.949, 12.056], [3.812, 10.216, 6.468], [1.936, 1.716, 5.978], [4.255, 2.292, 10.249], [3.202, 7.767, 11.909], [5.612, 3.394, 6.572], [0.353, 2.418, 8.068], [10.269, 0.332, 6.574], [8.254, 7.881, 8.395], [9.271, 3.0, 10.248], [8.756, 3.938, 7.83], [3.432, 5.638, 8.278], [9.342, 2.672, 8.661], [1.73, 1.778, 10.497], [9.036, 6.447, 12.154], [4.658, 7.763, 14.507], [3.884, 8.791, 10.785], [5.389, 4.653, 10.511], [6.77, 2.444, 10.295], [1.663, 6.438, 10.223], [0.407, 1.832, 6.53], [3.043, 1.366, 8.247], [9.001, 9.326, 8.378], [4.945, 4.82, 6.148], [0.233, 7.231, 5.479], [0.834, 7.55, 12.609], [9.237, 6.753, 5.918], [3.707, 7.882, 9.457], [8.638, 3.799, 6.203], [2.546, 6.866, 8.903], [3.883, 5.871, 6.723], [1.753, 7.31, 6.005], [1.973, 6.688, 11.823], [7.988, 2.835, 11.25], [3.262, 10.213, 10.31], [9.83, 2.774, 5.702], [2.514, 5.866, 5.828], [5.71, 3.415, 8.176], [0.929, 2.765, 12.767], [1.738, 4.867, 17.877], [7.04, 8.724, 6.002], [7.522, 4.24, 12.044], [1.773, 7.846, 15.128], [8.46, 1.379, 8.183], [5.47, 3.206, 9.749], [0.251, 0.255, 12.035], [4.424, 7.41, 6.748], [7.988, 7.423, 11.467], [5.634, 8.903, 5.198], [6.111, 5.145, 11.864], [1.418, 1.356, 12.034], [9.16, 6.843, 7.541], [8.917, 5.226, 5.49], [3.091, 1.244, 9.834], [8.049, 7.363, 9.868], [3.354, 1.25, 6.679], [6.888, 8.104, 7.523], [3.048, 3.117, 14.222], [7.098, 3.296, 5.906], [4.581, 2.198, 6.167], [8.854, 0.055, 7.333], [2.732, 0.875, 12.787], [7.704, 10.107, 14.542], [1.863, 7.658, 7.625], [6.516, 6.726, 11.831], [5.286, 9.172, 11.483], [5.155, 1.149, 15.963], [8.114, 7.74, 5.255], [9.246, 1.354, 22.704], [8.579, 1.297, 16.131], [0.71, 3.789, 18.447], [6.437, 1.351, 22.754], [9.247, 4.856, 22.702], [8.003, 8.365, 19.14], [1.507, 3.102, 20.943], [4.002, 8.352, 22.705], [5.252, 1.075, 19.02], [0.899, 6.29, 18.007], [1.631, 8.17, 17.193], [10.541, 10.1, 22.331], [9.693, 1.474, 14.497], [7.174, 4.806, 17.155], [3.997, 1.358, 22.7], [8.304, 6.603, 16.87], [7.874, 1.353, 21.231], [5.131, 10.293, 16.891], [4.038, 6.602, 20.745], [2.55, 1.354, 19.009], [9.253, 8.354, 22.705], [8.594, 3.17, 16.932], [7.411, 7.48, 14.426], [3.994, 4.856, 22.706], [6.436, 4.852, 22.756], [4.032, 3.109, 20.745], [8.654, 5.564, 13.91], [5.291, 6.603, 22.331], [6.902, 10.111, 18.591], [2.626, 4.854, 21.229], [9.497, 2.854, 18.654], [9.302, 6.886, 18.544], [4.429, 6.926, 18.665], [6.757, 3.103, 20.942], [10.544, 6.603, 22.327], [10.385, 1.314, 17.613], [8.056, 9.976, 16.978], [7.997, 1.304, 19.099], [7.202, 4.706, 15.071], [9.283, 3.102, 20.748], [9.079, 0.031, 13.0], [3.789, 10.159, 18.535], [7.874, 4.853, 21.231], [4.382, 2.821, 18.667], [9.286, 10.101, 20.747], [1.187, 4.853, 22.752], [2.303, 4.496, 16.399], [8.618, 8.39, 15.704], [1.187, 1.352, 22.758], [6.443, 8.354, 22.757], [6.76, 10.102, 20.939], [5.286, 3.103, 22.329], [9.96, 6.814, 14.839], [4.725, 4.552, 15.661], [6.762, 6.604, 20.944], [5.294, 10.101, 22.329], [1.51, 10.103, 20.943], [4.037, 10.1, 20.748], [10.152, 8.349, 17.292], [9.287, 6.604, 20.745], [3.064, 4.864, 18.92], [2.629, 8.354, 21.231], [2.623, 1.353, 21.232], [5.922, 6.19, 17.827], [8.463, 4.92, 18.916], [1.513, 6.605, 20.937], [9.87, 4.154, 14.154], [10.537, 3.102, 22.331], [4.69, 0.84, 14.454], [7.878, 8.353, 21.232], [1.193, 8.351, 22.754], [2.701, 8.38, 19.068], [3.454, 3.492, 15.729], [10.282, 2.771, 13.851], [5.793, 4.515, 14.574], [1.35, 0.876, 17.906], [3.5, 1.631, 13.817], [6.637, 1.772, 16.003], [4.038, 2.222, 16.645], [2.067, 3.807, 13.204], [10.104, 9.2, 14.374], [3.368, 7.049, 16.967], [5.992, 3.664, 18.281], [5.299, 8.739, 18.87], [2.096, 10.139, 17.257], [3.51, 6.168, 14.881], [2.246, 5.354, 12.751], [5.259, 4.926, 13.203], [8.211, 1.668, 12.298], [5.987, 9.018, 13.505]]}, "run_times": ["melt and quench of 2 cells with the learned potential PET-MAD, 64 runs (162 atoms): 1,854 to 4,591 s each on 4 vCPUs (AMD EPYC, Intel Xeon).", "r²SCAN relaxation, 128 runs (162 atoms): 320 to 6,192 s each on 16 vCPUs (AMD EPYC, Intel Xeon).", "HSE06 single point, 4 runs (162 atoms): 455 to 1,738 s each on 16 vCPUs (AMD EPYC, Intel Xeon)."]}